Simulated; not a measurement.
{"formula": "Ba3Au2As4", "space_group": "C2/m", "property": "electric field gradients and quadrupole couplings", "method": {"name": "r²SCAN+rVV10", "program": "dft", "known_error": "These runs use's own PAW data, which differ from the ground state's."}, "notes": ["The gradients are for atoms at rest. Vzz is the tensor's principal value of largest size. A coupling is the size of eQVzz/h, for the isotope's tabulated quadrupole moment Q (Stone, IAEA, INDC(NDS)-0833, 2021). A site's number counts its element's sites in the structure's order.", "Spin–orbit coupling is left out, which can move the gradients at and beside Au. In our tests it moved some heavy elements' by next to nothing, and Bi's in Bi₂Se₃ by over half."], "caution": "Some of these results are doubtful; see the notes after them.", "values": {"sites": {"Ba1": {"Vzz_1e21_V_per_m2": -9.31, "asymmetry": 0.03, "isotope": "137Ba", "quadrupole_coupling_size_MHz": 53.1, "highest_NQR_line_MHz": 26.6}, "Ba2": {"Vzz_1e21_V_per_m2": -5.05, "asymmetry": 0.23, "isotope": "137Ba", "quadrupole_coupling_size_MHz": 28.8, "highest_NQR_line_MHz": 14.5}, "Au": {"Vzz_1e21_V_per_m2": 42.1, "asymmetry": 0.63, "Vzz_axis": "at 88° to its shortest bond (to As)", "isotope": "197Au", "quadrupole_coupling_size_MHz": 557, "highest_NQR_line_MHz": 297}, "As1": {"Vzz_1e21_V_per_m2": -16.2, "asymmetry": 0.23, "isotope": "75As", "quadrupole_coupling_size_MHz": 122, "highest_NQR_line_MHz": 61.3}, "As2": {"Vzz_1e21_V_per_m2": -23.7, "asymmetry": 0.88, "isotope": "75As", "quadrupole_coupling_size_MHz": 178, "highest_NQR_line_MHz": 100.0}}}, "structure": {"cell": {"a": 12.209, "b": 4.489, "c": 9.324, "beta": 102.04}, "sites": [["Ba", "2a", 0, 0, 0], ["Ba", "4i", 0.3551, 0, 0.3447], ["Au", "4i", 0.3675, 0, 0.7301], ["As", "4i", 0.0802, 0, 0.3645], ["As", "4i", 0.2888, 0, 0.9672]], "relaxed_in": "r²SCAN+rVV10", "starting_structure": "a calculated one from the Alexandria database"}, "ground_state": {"method": "r²SCAN+rVV10", "program": "dft", "energy_above_hull_meV_per_atom": 47, "magnetic_order": "none"}, "notes_on_the_results": {"notes": ["By Löwdin's projections in the DFT code, Au's d orbitals hold 9.62 electrons, and dxy + dx²−y² − (dxz + dyz)/2 − dz² is −0.08, with z along the axis of Vzz. These counts move charge from anions to cations, so they compare only between sites with like neighbours, and to about 0.03 electron. A positive imbalance makes Vzz more positive, but uneven p orbitals, which aren't counted, often outweigh it.", "The gradient at Au is less sure than the known error says. Those of linear gold(I) were 11 to 38% too small, and those of square-planar gold(III) up to 1.9 mm/s off, most of all where the measured one is near zero.", "At Ba1, Ba2, As1 and As2, a coarser mesh of k-points may change the gradient by up to a quarter, or by 0.04 × 10²¹ V/m² where it is small.", "Where the asymmetry is near 1, Vzz's sign and axis say little."]}, "run_times": {"this_property": ["r²SCAN+rVV10 single point with electric field gradients (9 atoms, 1,728 k-points): 99 s on 16 vCPUs (Intel Xeon).", "r²SCAN+rVV10 single point with electric field gradients on a coarser k-mesh as a check (9 atoms, 784 k-points): 3.6 min on 4 vCPUs (Intel Xeon).", "r²SCAN+rVV10 single point (9 atoms, 384 k-points): 13 s on 16 vCPUs (AMD EPYC).", "Together these used 44 vCPU-minutes."]}}